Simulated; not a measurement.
{"step": "Si–O + HF → Si–F + H–O", "site": "one of the stack's own Si–O bonds", "place": "0.8 Å into the amorphous SiO₂ from interface 1, strained Si₀.₅Ge₀.₅(001) under SiO₂", "stack": "SiO₂ on strained Si₀.₅Ge₀.₅(001)", "series": ["the reactions of one bond (at Si131–O190, one of the stack's own Si–O bonds) in a stack of SiO₂ on strained Si₀.₅Ge₀.₅(001), by the reagent", "the step X–Y + HF → X–F + H–Y (X and Y are the bond's own atoms), at the bonds of one interface in a stack of SiO₂ on strained Si₀.₅Ge₀.₅(001), at interface 1, strained Si₀.₅Ge₀.₅(001) under SiO₂"], "model": "The clean cell has 208 atoms and is 10.9 × 10.9 Å in the plane. It repeats 18 Å of Si₀.₅Ge₀.₅ and 12 Å of amorphous SiO₂, with no vacuum. In the plane the Si₀.₅Ge₀.₅ has r²SCAN's lattice constant of Si (a = 5.444 Å). The alloy is ordered, but its atoms that bond to the film's anions are all Si, and so are those that bear H. Its band edges are those of a 16-atom cell, which in r²SCAN lay within 0.06 eV (about 10% of the gap) of the mean of six random 64-atom ones. The film is one small, fully bonded network of about 2.2 g/cm³, which stands in for the glass. The channel's atoms with one, two and three bonds to O number 2, 5 and 2 at interface 1, and 2, 5 and 0 at interface 2. The cell has the bonds of a model of SiO₂ on Si(001). That is one of 48 networks that were annealed by switching bonds under a model of springs, with six H atoms on chosen sorts of site. The learned potential PET-MAD relaxed the lowest, and r²SCAN chose among eight for a low energy, a clean gap, a small field in the channel and a usual density. The cell was aged until 47 anneals and pushes with PET-MAD proposed nothing that r²SCAN put 0.01 eV lower. r²SCAN then relaxed its atoms and its period. A real interface has many local structures, and this is only one. The disorder of so small a cell leaves a built-in field of about 0.5 V/nm in the film, in HSE06, which shifts its levels with depth.", "method": "Plane-wave PAW DFT in our DFT code, with waves that fade out about a cutoff of 510 eV and end at 561, the one k-point (¼, ¼, ¼) and 0.01 eV of Gaussian smearing. A model of springs sketched routes for this step, with its possible partners and the sides from which they meet. PET-MAD and another learned potential followed those, and proposed 4 routes. The meta-GGA r²SCAN took a single point at each one's top, and relaxed the ends of each, with all atoms free in a fixed lattice. It ran a climbing-image nudged elastic band of five inner images on 2 of them, and the one with about the lowest top is given, with a preference for the named bonds and for low ends. The screened hybrid HSE06 then relaxed that route's ends and band again. The values in the double range-separated hybrid HISS are single points on HSE06's structures. The values in r²SCAN+rVV10 and the GGA RPBE are single points on r²SCAN's structures. The periodic images of each stage's fitted dipole are removed by this study's own model of layered dielectrics. Every functional's start, top and end were solved with a search for lower electronic states. This is one step at one site of one model, and another mechanism can be lower. The energies have no vibrations, tunnelling or temperature.", "known_errors": "Against 10 measured activation energies of H₂'s reaction with dangling bonds and of the H's loss, with zero-point terms, HSE06 was 0.35 eV off on average (16% of their size). That missed our marks, but beat predicting no change between like cases. The others' mean misses were: HISS 0.36 eV (17%), r²SCAN 0.39 eV (18%). At the Si and Ge of a channel, its barriers counted from H₂ in the gas were on average 0.33 eV too low (21%), and its energies to free an H atom 0.48 eV too high (18%). Some of the measured barriers count from H₂ dissolved in the oxide, which could move that first error by 0.1 eV (6%) either way. Those are all in Si, SiGe, SiC or SiO₂, and no other material's, passivant's or step's energy was checked. In 162 cases drawn at random, a wider search from another seed found a top over 0.1 eV lower in r²SCAN for 11, by up to 1.05 eV (65% of its barrier). In 124 cases, VASP's r²SCAN barrier on the same structures differed by 0.01 eV on average (0.9%).", "notes": ["In HSE06 and r²SCAN the program warned that an end may lie above its minimum, which would make the barrier from it too low."], "conventions": "The reaction energy is the end's less the start's. Each is this route's own local minimum, with the reactants or the products side by side, and their lowest form can lie well under it. Atoms keep their numbers in the clean stack, but for added ones and the site's own H, which follow those, and z runs across the layers. Each near atom is given in one periodic image, so a bond may cross the cell's edge. An IAO charge is an atom's charge in our DFT code's intrinsic atomic orbitals.", "bonds_in_HSE06": {"broken": ["Si131–O190", "F209–H210"], "formed": ["Si131–F209", "O190–H210"]}, "barrier_eV": {"HSE06": 1.68, "HISS": 1.76, "r²SCAN": 1.7, "r²SCAN+rVV10": 1.7, "RPBE": 1.63}, "reverse_barrier_eV": {"HSE06": 0.38, "HISS": 0.41, "r²SCAN": 0.39, "r²SCAN+rVV10": 0.4, "RPBE": 0.32}, "reaction_energy_eV": {"HSE06": 1.3, "HISS": 1.36, "r²SCAN": 1.3, "r²SCAN+rVV10": 1.3, "RPBE": 1.31}, "eV over the neutral site alone and HF in the gas": {"start": {"HSE06": 0.01, "HISS": -0.06, "r²SCAN": -0.19, "r²SCAN+rVV10": -0.35, "RPBE": 0.38}, "top": {"HSE06": 1.69, "HISS": 1.7, "r²SCAN": 1.5, "r²SCAN+rVV10": 1.36, "RPBE": 2.0}, "end": {"HSE06": 1.31, "HISS": 1.29, "r²SCAN": 1.11, "r²SCAN+rVV10": 0.95, "RPBE": 1.68}}, "agreement_of_the_functionals": {"spread_of_the_barrier": "0.13 eV, or 8% of HSE06's barrier", "all_give_the_reaction_energy_one_sign": true}, "paths": {"HSE06": {"distance_along_it_angstrom": [0.0, 1.14, 2.46, 3.59, 4.66, 5.71, 6.84], "uncorrected_energy_eV": [0.0, 0.14, 0.59, 1.68, 1.42, 1.37, 1.3], "lengths_angstrom": {"Si131–O190": [1.61, 1.62, 1.64, 1.78, 1.92, 2.08, 2.83], "Si131–F209": [3.6, 3.37, 2.75, 1.86, 1.65, 1.64, 1.6], "O190–H210": [2.75, 2.35, 1.79, 1.1, 0.97, 0.97, 0.96], "F209–H210": [0.94, 0.92, 0.93, 1.26, 2.05, 2.32, 2.16]}}, "r²SCAN": {"distance_along_it_angstrom": [0.0, 1.56, 2.95, 4.63, 6.17, 7.57, 9.13], "uncorrected_energy_eV": [0.0, -0.04, 0.01, 0.38, 1.7, 1.37, 1.3], "lengths_angstrom": {"Si131–O190": [1.61, 1.61, 1.61, 1.63, 1.78, 1.97, 2.8], "Si131–F209": [3.61, 3.36, 3.52, 3.05, 1.87, 1.65, 1.6], "O190–H210": [2.77, 2.93, 2.77, 1.97, 1.11, 0.98, 0.97], "F209–H210": [0.94, 0.94, 0.94, 0.93, 1.28, 2.19, 2.17]}}}, "hydrogen's_vibrations_in_r²SCAN": {"moving_atoms_with_all_others_held": ["H210"], "harmonic_modes_per_cm": {"start": [573, 670, 3530], "top": [552, 1210, 2006], "end": [571, 885, 3637]}, "note": "The top's unstable mode needs atoms that are held here, so it isn't among these, and the top's zero-point term keeps a mode too many.", "zero_point_energy_to_add_eV": {"barrier": {"H": -0.062, "D": -0.044}, "reverse_barrier": {"H": -0.082, "D": -0.058}, "reaction_energy": {"H": 0.02, "D": 0.014}}}, "rates": {"about": "Estimates as (kT/h) exp(−barrier/kT), with any zero-point term above, and with no entropy or tunnelling. They are for atoms that already lie as at that end, so the supply of a reactant isn't in them. A barrier under 0.15 eV has none, nor has a path with no top between its ends, or an end that is held or that lies over a dip. The isotope ratio is from the harmonic partition functions of the modes above. An error of 0.1 eV is a factor of 18 at 125 °C, and of 6 at 400 °C.", "forward at 125 °C": {"log10_per_second": {"HSE06": -7.6, "HISS": -8.6, "r²SCAN": -7.8, "r²SCAN+rVV10": -7.8, "RPBE": -6.9}, "spread_in_decades": 1.7, "rate_over_that_with_D_for_every_moving_H": 1.8}, "forward at 400 °C": {"log10_per_second": {"HSE06": 1.0, "HISS": 0.4, "r²SCAN": 0.9, "r²SCAN+rVV10": 0.9, "RPBE": 1.4}, "spread_in_decades": 1.0, "rate_over_that_with_D_for_every_moving_H": 1.4}, "reverse at 125 °C": {"log10_per_second": {"HSE06": 9.1, "HISS": 8.8, "r²SCAN": 9.0, "r²SCAN+rVV10": 8.9, "RPBE": 9.9}, "spread_in_decades": 1.1, "rate_over_that_with_D_for_every_moving_H": 2.1}, "reverse at 400 °C": {"log10_per_second": {"HSE06": 10.9, "HISS": 10.7, "r²SCAN": 10.8, "r²SCAN+rVV10": 10.8, "RPBE": 11.4}, "spread_in_decades": 0.7, "rate_over_that_with_D_for_every_moving_H": 1.5}}, "electrons_in_HSE06": {"gap of Si₀.₅Ge₀.₅, eV": 0.74, "start": {"iao_charges": {"F209": -0.49, "H210": 0.46, "Si131": 1.83, "O190": -0.9}}, "top": {"iao_charges": {"F209": -0.54, "H210": 0.43, "Si131": 1.83, "O190": -0.8}}, "end": {"iao_charges": {"F209": -0.54, "H210": 0.4, "Si131": 1.88, "O190": -0.82}}}, "ends_in_HSE06": {"start": [{"atom": "F209", "bonds_angstrom": {"H210": 0.937}}, {"atom": "H210", "bonds_angstrom": {"F209": 0.937}}, {"atom": "Si131", "bonds_angstrom": {"O190": 1.612, "O204": 1.613, "O196": 1.626, "O191": 1.628}, "bond_angles_degrees": [106.9, 107.7, 109.3, 110.3, 111.0, 111.5]}, {"atom": "O190", "bonds_angstrom": {"Si131": 1.612, "Si99": 1.625}, "bond_angles_degrees": [148.9]}], "end": [{"atom": "F209", "bonds_angstrom": {"Si131": 1.595}}, {"atom": "H210", "bonds_angstrom": {"O190": 0.962}}, {"atom": "Si131", "bonds_angstrom": {"O191": 1.588, "F209": 1.595, "O204": 1.608, "O196": 1.617}, "bond_angles_degrees": [94.6, 104.5, 107.9, 111.0, 116.5, 122.4]}, {"atom": "O190", "bonds_angstrom": {"H210": 0.962, "Si99": 1.661}, "bond_angles_degrees": [114.3]}]}, "near_atoms_in_HSE06_angstrom": {"start": {"H210": [0.57, -1.82, -0.34], "O190": [-0.37, 0.73, -0.77], "F209": [-0.22, -2.13, 0.05], "Si131": [-1.72, 1.14, 0.0], "Si99": [0.35, 0.08, -2.07], "O208": [1.55, -0.93, -1.5], "O204": [-1.3, 1.58, 1.5], "O191": [-2.76, -0.11, 0.02], "O183": [1.59, 0.67, 2.62], "O196": [-2.38, 2.44, -0.72], "O166": [0.1, -1.62, 2.74], "O200": [3.27, 1.01, 0.65], "H109": [-2.77, -2.48, -0.86], "Ge91": [-1.24, -1.13, -3.35], "Si117": [3.09, 1.14, 2.26], "Si98": [2.76, -1.92, -2.1], "Si134": [-1.42, 2.87, 2.46], "Si92": [1.37, 1.66, -3.46], "Si102": [-2.27, -2.9, -2.17], "O108": [0.87, -3.87, -1.75], "Si124": [0.33, -3.23, 2.82], "Si105": [3.86, 2.04, -0.49], "O177": [-0.85, -4.0, 2.05], "Si125": [-4.34, -0.49, 0.25], "O203": [3.53, -2.54, -0.81], "Si100": [2.52, 3.09, -2.04], "O157": [1.77, -3.56, 2.13], "H106": [1.59, 4.04, -1.38], "Si104": [-2.94, 3.23, -2.04], "Si97": [-0.64, -4.47, -1.64], "O179": [-3.0, 3.13, 2.72], "O197": [-1.08, -5.17, -0.26]}, "top, those over 0.1 Å from the start": {"H210": [0.0, 0.0, 0.0], "O190": [-0.14, 0.77, -0.77], "F209": [-0.82, -0.5, 0.82], "Si131": [-1.67, 0.99, 0.11], "Si99": [0.45, 0.09, -2.21], "O208": [1.63, -0.88, -1.61], "O204": [-1.35, 1.72, 1.51], "O191": [-2.93, -0.02, -0.13], "O196": [-2.19, 2.32, -0.8], "O166": [0.11, -1.66, 2.87], "Si134": [-1.43, 2.96, 2.51], "Si92": [1.41, 1.71, -3.55], "O177": [-0.83, -3.91, 1.95], "Si125": [-4.44, -0.49, 0.2], "H106": [1.56, 4.08, -1.47], "Si104": [-2.87, 3.15, -2.02], "O179": [-3.0, 3.22, 2.8]}, "end, those over 0.1 Å from the start": {"H210": [0.9, 1.07, 0.02], "O190": [0.71, 1.42, -0.86], "F209": [-0.86, -0.18, -0.08], "Si131": [-1.88, 1.01, 0.22], "Si99": [0.73, 0.28, -2.07], "O208": [1.79, -0.86, -1.56], "O204": [-1.34, 1.68, 1.58], "O191": [-3.15, 0.07, 0.35], "O183": [1.48, 0.78, 2.56], "O196": [-2.15, 2.21, -0.84], "O166": [0.05, -1.52, 2.55], "H109": [-2.68, -2.39, -0.79], "Ge91": [-1.06, -0.97, -3.19], "Si117": [3.02, 1.22, 2.3], "Si98": [2.85, -1.98, -2.13], "Si134": [-1.48, 2.99, 2.52], "Si92": [1.58, 1.72, -3.65], "Si102": [-2.18, -2.78, -2.12], "Si124": [0.26, -3.14, 2.7], "O177": [-0.88, -3.86, 1.83], "Si125": [-4.63, -0.52, 0.31], "O203": [3.62, -2.69, -0.89], "Si100": [2.6, 3.12, -2.11], "H106": [1.63, 4.11, -1.57], "Si104": [-2.81, 3.12, -2.05], "O179": [-3.06, 3.24, 2.73], "O197": [-1.14, -5.23, -0.32]}}, "other_routes_in_r²SCAN": ["Its top lies 0.09 eV under the given one's, and in it Si131–O190 doesn't change as named."], "run_times": ["r²SCAN relaxation in our DFT code (208 atoms): 57 s on 16 vCPUs (AMD EPYC).", "r²SCAN single point with a search for lower states in our DFT code (208 atoms): 113 s on 16 vCPUs (AMD EPYC).", "sketches of the reaction's routes from a model of springs: 3 s on 2 vCPUs (AMD EPYC).", "searches for saddles and their ends with a learned potential, and not DFT (210 atoms): 34 s on one shared H100.", "r²SCAN single point in our DFT code, 4 runs (210 atoms): 41 to 73 s each on 16 vCPUs (AMD EPYC, Intel Xeon).", "r²SCAN relaxation of a reaction's end in our DFT code, 4 runs (210 atoms): 96 to 141 s each on 16 vCPUs (AMD EPYC, AMD EPYC 9755, Intel Xeon).", "search of the reaction's routes with the learned potential PET-MAD (210 atoms): 460 s on 16 vCPUs (AMD EPYC).", "r²SCAN relaxation of a reaction's end in our DFT code, 4 runs (210 atoms): 11 to 15 s each on one H100.", "r²SCAN elastic band in our DFT code, 2 runs (210 atoms): 41 to 49 s each on one H100.", "r²SCAN single point with a search for lower states in our DFT code, 3 runs (210 atoms): 11 to 12 s each on one H100.", "HSE06 relaxation in our DFT code (208 atoms): 292 s on 16 vCPUs (AMD EPYC).", "HSE06 single point with a search for lower states in our DFT code (208 atoms): 31 s on one H200.", "HSE06 relaxation of a reaction's end in our DFT code, 2 runs (210 atoms): 14 to 15 s each on one H100.", "HSE06 elastic band in our DFT code (210 atoms): 102 s on one H100.", "HSE06 single point with a search for lower states in our DFT code, 3 runs (210 atoms): 34 s each on one H100.", "HISS single point with a search for lower states in our DFT code, 4 runs (208 to 210 atoms): 48 to 64 s each on one H100.", "RPBE single point with a search for lower states in our DFT code, 3 runs (210 atoms): 10 to 11 s each on one H100.", "RPBE single point with a search for lower states in our DFT code (208 atoms): 84 s on 16 vCPUs (AMD EPYC).", "r²SCAN+rVV10 single point with a search for lower states in our DFT code, 3 runs (210 atoms): 11 s each on one H100.", "r²SCAN+rVV10 single point with a search for lower states in our DFT code (208 atoms): 103 s on 16 vCPUs (AMD EPYC).", "r²SCAN displacements of hydrogen in our DFT code, 3 runs (210 atoms): 231 to 260 s each on 16 vCPUs (AMD EPYC 9755, Intel Xeon 6975P-C)."]}